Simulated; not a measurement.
{"property": "capture of carriers at a defect's level", "host": "wurtzite GaN", "formula": "GaN", "space_group": "P6_3mc", "defect": "As on a site of Ga", "symbol": "As_Ga", "level": "(+1/0)", "series": ["Capture at the levels of As_Ga in wurtzite GaN", "Capture at the (+1/0) level of As_Ga in wurtzite GaN, alone and with a neighbouring defect", "Capture at the (+1/0) level of defects on a site of Ga in wurtzite GaN", "Capture at the (+1/0) level of As on a cation's site, in several hosts"], "method": "Every value is calculated by DFT, and not measured, in our plane-wave PAW DFT code. Each is under its method's name: the screened hybrid HSE06; DD-r²SCAN, which is r²SCAN with a share of 1/ε∞ = 0.184 of unscreened exact exchange; the middle-range hybrid HISS; or plain r²SCAN, whose gap is too narrow. The cell has 156 sites, on r²SCAN's lattice, with one mean-value k-point and smooth cutoffs centred on 480 eV (HSE06 and HISS) and 510 eV (DD-r²SCAN and r²SCAN). Each charge's start came from a search of many sites, shapes and spins in r²SCAN and HSE06. HSE06 relaxed those starts. To find two states that a downhill path joins, one charge's structure is then given the other charge and relaxed. Each method relaxed both states at those spins, and followed each along the line through the minima, with closed shells kept unpolarised. Lower electronic states were searched for at both minima's structures, and not at the other points. The points take a looser SCF tolerance than the default, which moved a test's energy by under 0.2 meV. Where the carrier leaves its orbital on the defect, the difference of the two curves is extended as a straight line. Levels have Kumagai and Oba's correction (Phys. Rev. B 89, 195205), and count from that method's own band edges. The ions beyond the cell are added, as a second vibration that a point charge displaces, to the relaxation energies, Huang–Rhys factors, light, barriers and cross-sections. Cross-sections follow Alkauskas, Yan and Van de Walle (Phys. Rev. B 90, 075202), on each method's anharmonic curves. All take HSE06's electron–phonon coupling with the bands within 26 meV of the edge, uncorrected for the cell's charge, and a point charge's Sommerfeld factor at HSE06's harmonic mean mass. That analysis is by our own code. There is no spin–orbit coupling, dispersion term, vibrational entropy or narrowing of the gap by vibrations.", "lab_check": {"result": "This kind missed most of the marks that were set before it was compared with measurements. Only its levels passed. The figures are HSE06's, mostly for Si, Ge and GaN, and no gate oxide or silicon nitride was checked.", "levels": "Passed in HSE06 and DD-r²SCAN, and missed in the other two. 55 of 57 were found, and missed by 0.13 eV on average (10% of the gap), and by up to 0.67. DD-r²SCAN's missed by 0.13, HISS's by 0.18 and r²SCAN's by 0.28. Differences within a host missed by 0.14 eV, which is 90% of their mean size, though those over 0.2 eV had the right sign in 93% of pairs. The only three in oxides (Ga₂O₃ and ZnO) were all about 0.4 eV too shallow (34 to 71% of their depth). HSE06's gaps of GaN and AlN are 8% too narrow, and the other hybrids' 5 to 16% too wide. Oxides' gaps may be further off.", "relaxation_energies": "Missed. 20 were too large by 0.17 eV on average (53% of the measured mean), as an offset and not a factor, and the other hybrids' were larger still. In GaN about 0.07 eV of that comes from how the measured ones are defined. Changes within a host were good to 28%, and those over 0.1 eV had the right sign in 96% of pairs. Ten phonon energies were 37% too low, largely as they leave out the ions beyond the cell.", "light": "Missed. All 16 energies were too low, by 0.45 eV on average (17%; DD-r²SCAN's missed by 12% and HISS's by 11%) and by up to 1.3 in ZnO, though changes over 0.2 eV within a host all had the right sign. Ten widths in GaN were within 11% on average, but their order was unreliable.", "cross_sections": "Missed badly. 30 of 44 got a value. The 16 that release under three times their relaxation energy were off by a median factor of 10, and by up to 10⁵. The other 14 were off by a median factor of about 6,000, and by up to 10¹⁰ or more, nearly all too low, as were all 7 at attractive centres.", "barriers": "Missed. The cross-sections' own had a value for only 11, which missed by 0.02 eV on average, or as much as their size. Of the 16 classical barriers on the curves, 8 were under 0.1 eV, and the rest were 0.12 to 2.3 eV. So a high barrier or a small cross-section here doesn't show that the real capture is slow."}, "known_error": "A random sample, of 69 levels of 25 defects, was repeated in HSE06 in a cell about twice as large, at one k-point. In gaps over 2 eV the levels moved by 0.3% of the gap on average, the relaxation energies by 1.5% of their mean and the barriers by 5% of theirs. In narrower gaps those were 1.3%, 7% and 27%, the last mostly in a few cases. Cross-sections typically moved under twofold, but at worst by over 10⁵ (in Ge). By the later, fuller set of those repeats, about one in nine distances between the minima, and one in seven Huang–Rhys factors, moved by 10% or more. Searching 26 crossings in all coordinates changed their barriers by about 20% of their mean, and lowered 5 by over 0.1 eV. In a small cell, VASP's HSE06 repeated 172 sums of the two relaxation energies to 0.3% of their mean in the wider gaps, and to 0.5% in the narrower. In one more it ended in another electronic state, and was 55% higher. A barrier that rests on an extended curve is rough. Searching 47 defects again, with three times the random moves, found a state that was over 0.1 eV lower at 5 of their 154 stable charges (3%), all in oxides.", "definitions": "Q is the mass-weighted distance along the straight line from the higher charge's minimum (x = 0) to the lower's (x = 1). A charge's relaxation energy is its energy at the other's structure above its own minimum. Its phonon energy is from the cell's curvature along Q about that minimum, and its Huang–Rhys factor counts the phonons in its relaxation. A barrier on the curves is the least classical energy at which the two states meet, with the carrier at its band's edge. Tunnelling or a crossing off the line can make a real activation energy far lower, and a repulsive centre's field adds to it. Marcus's is (released − λ)²/4λ, for the mean relaxation energy λ, where the two are within twofold. A capture is inverted if it releases more than the final charge's relaxation energy. Light's energies are vertical ones, between the level and that band's edge. They're given where they lie in the gap and both charges keep the carrier on the defect, and don't show that it glows. A width is at half height, for a Gaussian. It takes one vibration along the line for all those in the cell, and so is narrower than they would give wherever soft and stiff ones both take part. A cross-section is for direct capture by many phonons alone, into one final structure, and is the coefficient over √(3kT/m), with the density-of-states mass. It leaves out capture through excited or hydrogen-like states, other vibrations, Auger capture and light, so a real one can be far larger. The carrier is taken to be in its band, though many oxides trap holes by themselves. A host's atom between the sites, with an empty site beside it, has sometimes just swung aside by about 1 Å, with its bonds whole. A small v is a vacancy.", "notes_with_values_in_HSE06_unless_they_name_another_method": ["Some of these results are doubtful; see the notes after them."], "band_gap_eV": {"HSE06": 3.21, "DD-r²SCAN": 3.69, "HISS": 4.06, "r²SCAN": 2.36}, "level_above_valence_band_eV": {"HSE06": 2.44, "DD-r²SCAN": 2.68, "HISS": 2.79, "r²SCAN": 1.93}, "distance_between_the_minima_u½Å": {"HSE06": 3.46, "DD-r²SCAN": 3.29, "HISS": 3.18, "r²SCAN": 3.58}, "longest_move_of_an_atom_Å": {"HSE06": 0.61, "DD-r²SCAN": 0.57, "HISS": 0.54, "r²SCAN": 0.64}, "part_of_each_relaxation_energy_from_ions_beyond_the_cell_eV": 0.14, "states": [{"charge": 1, "net_spin_μB": 1, "structure_in_HSE06": "One As lies on a 4-fold site of Ga, with 4 N at 1.91 to 2.16 Å.", "relaxation_energy_eV": {"HSE06": 1.33, "DD-r²SCAN": 1.36, "HISS": 1.41, "r²SCAN": 1.24}, "phonon_energy_meV": {"HSE06": 29, "DD-r²SCAN": 32, "HISS": 34, "r²SCAN": 26}, "Huang_Rhys_factor": {"HSE06": 43.0, "DD-r²SCAN": 40.0, "HISS": 39.0, "r²SCAN": 45.0}}, {"charge": 0, "net_spin_μB": 0, "structure_in_HSE06": "One As lies on a 4-fold site of Ga, with 3 N at 1.92 Å. Of the host's other atoms, these have drawn together: Ga–N from 3.23 to 2.19 Å.", "relaxation_is_a_rough_one_from_an_extended_curve_in": "r²SCAN", "relaxation_energy_eV": {"HSE06": 0.99, "DD-r²SCAN": 1.03, "HISS": 1.17, "r²SCAN": 0.82}, "phonon_energy_meV": {"HSE06": 35, "DD-r²SCAN": 36, "HISS": 37, "r²SCAN": 32}, "Huang_Rhys_factor": {"HSE06": 26.0, "DD-r²SCAN": 26.0, "HISS": 29.0, "r²SCAN": 22.0}}], "electron_capture": {"reaction": "As_Ga(+1) + e⁻ → As_Ga(0)", "centre": "attractive", "energy_released_eV": {"HSE06": 0.78, "DD-r²SCAN": 1.01, "HISS": 1.26, "r²SCAN": 0.44}, "barrier_rests_on_an_extended_curve_in": "HISS", "barrier_on_the_curves_eV": {"HSE06": 0.02, "DD-r²SCAN": 0.0, "HISS": 0.0, "r²SCAN": 0.07}, "Marcus's_barrier_eV": {"HSE06": 0.03, "DD-r²SCAN": 0.01, "HISS": 0.0, "r²SCAN": 0.08}, "emitted_light_eV": {"HISS": 0.09}, "absorbed_light_that_frees_the_carrier_eV": {"HSE06": 2.11, "DD-r²SCAN": 2.36, "HISS": 2.68, "r²SCAN": 1.68}, "doubts_on_the_cross_section": "A value over 2.1e-13 cm² passes what s-wave scattering allows at 300 K, so it only shows that the capture is very fast.", "direct_multiphonon_cross_section_at_300_K_cm²": {"HSE06": 8.4e-13, "DD-r²SCAN": 1.7e-12, "HISS": 1.2e-12, "r²SCAN": 1.3e-13}, "its_range_among_the_hybrids_in_decades": 0.3, "in_HSE06": {"coupling_eV_per_u½Å": 0.12, "coupling_taken_at": "As_Ga(0)", "Sommerfeld_factor_at_300_K": 7.4, "coefficient_at_300_K_cm³_per_s": 2.2e-05, "cross_section_cm²": {"150 K": 1.7e-12, "450 K": 5.4e-13}, "its_activation_energy_near_300_K_eV": -0.03}}, "hole_capture": {"reaction": "As_Ga(0) + h⁺ → As_Ga(+1)", "centre": "neutral", "energy_released_eV": {"HSE06": 2.44, "DD-r²SCAN": 2.68, "HISS": 2.79, "r²SCAN": 1.93}, "barrier_rests_on_an_extended_curve_in": "HSE06, DD-r²SCAN, HISS and r²SCAN", "Marcus's_barrier_eV": {"HSE06": 0.35, "DD-r²SCAN": 0.47, "HISS": 0.44, "r²SCAN": 0.2}, "emitted_light_eV": {"HSE06": 1.1, "DD-r²SCAN": 1.33, "HISS": 1.38, "r²SCAN": 0.69}, "its_width_at_0_K_eV": {"HSE06": 0.47, "DD-r²SCAN": 0.48, "HISS": 0.51, "r²SCAN": 0.44}, "absorbed_light_that_frees_the_carrier_eV": {"HISS": 3.97}, "direct_multiphonon_cross_section_at_300_K_cm²": {"HSE06": 5e-20, "DD-r²SCAN": 2.5e-21, "HISS": 2.9e-21, "r²SCAN": 4.6e-18}, "its_range_among_the_hybrids_in_decades": 1.3, "in_HSE06": {"coupling_eV_per_u½Å": 0.016, "coupling_taken_at": "As_Ga(0)", "Sommerfeld_factor_at_300_K": 1.0, "coefficient_at_300_K_cm³_per_s": 5.1e-13, "cross_section_cm²": {"150 K": 1.7e-20, "450 K": 1.6e-19}, "its_activation_energy_near_300_K_eV": 0.06}}, "agreement_between_methods": {"the_level_lies": {"in the gap's upper half": "HSE06, DD-r²SCAN, HISS and r²SCAN"}, "the_lower_barrier_on_the_curves_is": {"the electron's": "HSE06, DD-r²SCAN, HISS and r²SCAN"}, "the_electron's_capture_is": {"not inverted": "HSE06, DD-r²SCAN and r²SCAN", "inverted": "HISS"}, "the_hole's_capture_is": {"inverted": "HSE06, DD-r²SCAN, HISS and r²SCAN"}, "range_of_λ_among_the_hybrids_as_percent_of_its_mean": 11}, "atoms_in_HSE06": {"orbital_that_takes_the_carrier": "By Löwdin's projections at x = 0.5 and one k-point, which can make like atoms differ, it has 40% on N4 (mostly p), 21% on As1 (mostly s), 6% on N3 (mostly p), 6% on N2 (mostly p) and 6% on N1 (mostly p), and 4% on the half of the atoms that is furthest from the defect.", "bonds_and_near_distances_that_change_most_Å_from_+1_to_0": ["Ga4–N4 3.023 → 2.192", "N4–As1 2.165 → 2.757", "Ga4–N6 1.955 → 2.106", "Ga1–N4 1.933 → 1.872", "Ga2–N4 1.933 → 1.872", "Ga3–N4 1.932 → 1.871"], "columns": "atom | place at x = 0, in Å from the defect's middle | move to x = 1, in Å | moments at x = 0 and 1, in μB | Bader charges likewise", "nearest_atoms": ["As1 | 0.00 0.00 0.00 | 0.00 0.00 0.02 | 0.19 0.00 | 1.70 1.42", "N1 | 1.54 0.89 -0.68 | -0.01 -0.01 -0.04 | 0.09 0.00 | -1.59 -1.62", "N2 | 0.00 -1.78 -0.68 | 0.00 0.01 -0.04 | 0.10 0.00 | -1.59 -1.62", "N3 | -1.54 0.89 -0.68 | 0.01 -0.01 -0.04 | 0.10 0.00 | -1.59 -1.62", "N4 | 0.01 0.00 2.17 | 0.00 0.00 0.61 | 0.32 0.00 | -1.51 -1.69", "Ga1 | -1.62 0.94 2.65 | 0.00 0.00 0.06 | 0.01 0.00 | 1.69 1.69", "Ga2 | 0.00 -1.87 2.65 | 0.00 0.00 0.06 | 0.01 0.00 | 1.69 1.69", "Ga3 | 1.62 0.94 2.65 | 0.00 0.00 0.06 | 0.01 0.00 | 1.69 1.69", "N5 | 1.61 0.93 4.59 | 0.09 0.05 0.07 | 0.01 0.00 | -1.69 -1.70", "Ga4 | 0.00 0.00 5.19 | 0.00 0.00 -0.22 | 0.01 0.00 | 1.70 1.73", "N6 | 0.00 0.00 7.14 | 0.00 0.00 -0.07 | 0.00 0.00 | -1.69 -1.68"]}, "curves_in_HSE06": {"columns": "x | Q in u½Å | the cell's energy in eV above its own minimum, of As_Ga(+1) | of As_Ga(0). Brackets mark a point that the curve leaves out, as one charge's electrons are changing their state there or before it, and a dash one that wasn't obtained.", "points": ["-1.09 | -3.78 | 2.685 | –", "-0.95 | -3.29 | 1.549 | –", "-0.78 | -2.71 | 0.779 | (1.917)", "-0.34 | -1.16 | 0.117 | (1.212)", "0.00 | 0.00 | 0.000 | 0.847", "0.17 | 0.58 | 0.034 | 0.635", "0.33 | 1.15 | 0.139 | 0.435", "0.50 | 1.73 | 0.311 | 0.264", "0.67 | 2.30 | 0.545 | 0.130", "0.83 | 2.88 | 0.837 | 0.037", "1.00 | 3.46 | 1.189 | 0.000", "1.33 | 4.61 | (2.168) | 0.286", "1.46 | 5.04 | (2.703) | 0.652", "1.61 | 5.56 | (3.639) | 1.482", "1.73 | 5.99 | – | 2.696"]}, "host_crystal": {"primitive_cell_Å": ["3.1839 0.0000 0.0000", "-1.5920 2.7574 0.0000", "0.0000 0.0000 5.1846"], "supercell_matrix": [[3, -1, 1], [-2, -3, 2], [1, -2, -2]], "nearest_image_Å": 12.6, "means_over_directions_in_r²SCAN": {"optical_permittivity": 5.43, "static_permittivity": 9.95, "mean_longitudinal_optical_phonon_meV": 91}, "masses_of_one_band_and_valley_in_HSE06": {"electron": {"density_of_states": 0.2, "harmonic_mean": 0.2}, "hole": {"density_of_states": 1.4, "harmonic_mean": 0.51}}}, "notes_on_the_results": {"notes_with_values_in_HSE06_unless_they_name_another_method": ["As_Ga(+1) is never the lowest charge (a negative U), by at least 0.28 eV: +2 and 0 are equal at 2.72 eV from the valence band's edge.", "In HSE06 and r²SCAN an atom moves by over 0.6 Å, so one straight vibration describes the change only roughly."]}, "run_times": ["HSE06 relaxation and search for lower electronic states in our DFT code, 3 runs (156 atoms): 19 to 26 s each on one H200.", "HSE06 in our DFT code: both charges' relaxations, the points of both curves, and the searches for lower electronic states (156 atoms): 165 s on one H200.", "HSE06 relaxation of the perfect supercell, and band edges in the primitive cell, in our DFT code (156 atoms): 19 s on one H200.", "HSE06 electron–phonon couplings with the band edges in our DFT code (156 atoms): 111 s on one H200.", "DD-r²SCAN in our DFT code: both charges' relaxations, the points of both curves, and the searches for lower electronic states (156 atoms): 198 s on one H200.", "DD-r²SCAN relaxation of the perfect supercell, and band edges in the primitive cell, in our DFT code (156 atoms): 17 s on one H200.", "HISS in our DFT code: both charges' relaxations, the points of both curves, and the searches for lower electronic states (156 atoms): 250 s on one H200.", "HISS relaxation of the perfect supercell, and band edges in the primitive cell, in our DFT code (156 atoms): 28 s on one H200.", "r²SCAN in our DFT code: both charges' relaxations, the points of both curves, and the searches for lower electronic states (156 atoms): 1,095 s on 32 vCPUs (Intel Xeon).", "r²SCAN relaxation of the perfect supercell, and band edges in the primitive cell, in our DFT code (156 atoms): 12 s on one H200."]}